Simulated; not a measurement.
{"formula": "Sc3InN2", "space_group": "P6_3/mmc", "property": "Bader charges", "method": {"name": "r²SCAN, with Bader's analysis of the density", "program": "our DFT code", "known_error": "In our tests on over 100 crystals, our DFT code's and VASP's mean charges of an element differed by 0.01 e in the median, and by about 0.3 e at most, in perchlorates, where our DFT code's match a calculation with all the electrons."}, "notes": ["Sites are numbered by element in the order of the structure's list, and are given only where an element's atoms differ by 0.05 e or more.", "A Bader charge is not an oxidation state: in a salt it's usually smaller, and in an alloy it also counts how the atoms share the space.", "Our own script averages the atoms' charges, and gives any maximum of the density on a bond between two like atoms of a non-metal or metalloid to those atoms.", "Electrons between the atoms, as in an electride, count as an atom's unless the density has a maximum there."], "structure": {"cell": {"a": 3.236, "c": 20.036}, "sites": [["Sc", "2a", 0, 0, 0], ["Sc", "4f", "1/3", "2/3", 0.1235], ["In", "2b", 0, 0, 0.25], ["N", "4f", "1/3", "2/3", 0.5667]], "relaxed_in": "r²SCAN", "starting_structure": "a calculated one from the Open Quantum Materials Database"}, "values": {"mean_charges_e": {"Sc": 1.68, "In": -1.12, "N": -1.96}, "charges_of_unlike_sites_e": {"Sc1": 1.78, "Sc2": 1.63}, "mean_basin_volumes_Å3": {"Sc": 10.2, "In": 30.9, "N": 14.7}}, "ground_state": {"method": "r²SCAN", "program": "our DFT code", "energy_above_hull_meV_per_atom": 6, "magnetic_order": "none"}, "run_times": {"this_property": ["Our DFT code, r²SCAN single point with Bader charges (12 atoms, 675 k-points): 19 s on 4 vCPUs (AMD EPYC)."]}}